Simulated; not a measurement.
{"formula": "Pd6Zn5Al", "space_group": "Immm", "property": "relaxed structure and formation energy", "method": {"name": "r²SCAN", "program": "dft", "known_error": "On alloys and other crystals with few anions or none in our tests, it missed measured formation enthalpies by 0.05 eV per atom and volumes by 1.5% on average. Its competing phases and elements may have used any of our builds. Put on one zero, their energies agreed within 0.13 meV per atom in nine of ten, but about one magnetic run in fifty ended in another state."}, "notes": ["A learned potential took the relaxation's first steps, and DFT finished it. No distortion of lower symmetry was looked for, except any that an order of spins or orbitals brings, so the crystal may be unstable against one.", "The hull is built from a list of measured and predicted phases of these elements, in the same method. Most of those were relaxed by a learned potential and then loosely by DFT, which in a few left the potential's cell as it was.", "In our tests the cohesive energies of 22 transition metals missed by 0.4 eV per atom on average, and a compound carries its elements' errors in proportion.", "The states at the Fermi level are averaged over about 0.1 eV.", "A label such as Pd1 counts that element's sites, in the structure's order.", "The formation energy is relative to fcc Pd (ferromagnetic in r²SCAN, unlike the real metal; the moments lower that metal by about 10 meV per Pd atom), hcp Zn and fcc Al."], "caution": "Some of these results are doubtful; see the notes after them.", "structure": {"cell": {"a": 4.062, "b": 6.772, "c": 12.176}, "sites": [["Pd", "4g", 0, 0.2586, 0], ["Pd", "8l", 0, 0.2458, 0.3347], ["Zn", "2b", 0, 0.5, 0.5], ["Zn", "4i", 0, 0, 0.1647], ["Zn", "4j", 0.5, 0, 0.3294], ["Al", "2c", 0.5, 0.5, 0]], "relaxed_in": "r²SCAN", "before_relaxation": {"source": "a calculated one from the Alexandria database", "space_group": "Immm", "cell": {"a": 4.449, "b": 5.839, "c": 13.355}, "sites": [["Pd", "4g", 0, 0.2531, 0], ["Pd", "8l", 0, 0.2482, 0.3367], ["Zn", "2b", 0, 0.5, 0.5], ["Zn", "4i", 0, 0, 0.1682], ["Zn", "4j", 0.5, 0, 0.3311], ["Al", "2c", 0.5, 0.5, 0]]}}, "values": {"formation_energy_eV_per_atom": -0.647, "energy_above_hull_meV_per_atom": 4, "cohesive_energy_eV_per_atom": 3.61, "band_gap_eV": 0.0, "states_at_fermi_level_per_eV_per_atom": 0.24, "unenhanced_sommerfeld_coefficient_mJ_per_K2_per_mol_of_atoms": 0.56, "density_g_per_cm3": 9.84, "volume_Å3_per_atom": 13.96, "magnetic_order": "none", "dimensions_of_bonding": 3, "is_polar": false, "nearest_neighbours_Å": {"Pd–Al": 2.61, "Pd–Zn": 2.63}, "neighbours": {"Pd1": "2 Al at 2.61 Å, 6 Zn (2 at 2.64, 2 at 2.66 and 2 at 2.68 Å) and 4 Pd at 2.86 Å", "Pd2": "1 Al at 2.61 Å, 7 Zn at 2.63 to 2.66 Å and 4 Pd (2 at 2.86 and 2 at 2.90 Å) [cuboctahedron]", "Zn1": "8 Pd (4 at 2.65 and 4 at 2.68 Å) and 4 Zn at 2.85 Å [cuboctahedron]", "Zn2": "8 Pd at 2.66 Å and 4 Zn at 2.85 Å [cuboctahedron]", "Zn3": "8 Pd (4 at 2.63 and 4 at 2.64 Å), 2 Zn at 2.85 Å and 2 Al at 2.91 Å [cuboctahedron]", "Al": "8 Pd at 2.61 Å and 4 Zn at 2.91 Å [cuboctahedron]"}, "lowest_mixture_of_other_formulas": [{"formula": "PdZn", "space_group": "P4/mmm", "share_of_atoms": 0.833, "formation_energy_eV_per_atom": -0.596, "structure_is_from": "the Materials Project"}, {"formula": "PdAl", "space_group": "P2_13", "share_of_atoms": 0.167, "formation_energy_eV_per_atom": -0.926, "structure_is_from": "the Materials Project"}], "energy_above_that_mixture_meV_per_atom": 4}, "notes_on_the_results": {"notes": ["The crystal's relaxation moved far from the starting structure.", "Another structure of this formula, one from Alexandria in space group Immm too, with much the same sites, lies 8 meV per atom above the crystal.", "No lower state came from starting with parallel spins."]}, "run_times": {"relaxation_and_ground_state": ["The learned potential PET-MAD, first guess at the structure, which DFT may not use (12 atoms): 12 s on 4 vCPUs (AMD EPYC).", "r²SCAN single point, 5 runs (12 atoms): from 12 s (192 k-points, light settings) to 28 s (480 k-points) on 4 vCPUs (AMD EPYC), summing to 95 s.", "r²SCAN relaxation, 3 runs (12 atoms): from 10 s (243 k-points, 4 steps) to 19 s (240 k-points, 10 steps) on 16 vCPUs (AMD EPYC), summing to 45 s.", "r²SCAN single point with band energies (12 atoms, 300 k-points, bands at 233 k-points): 19 s on 16 vCPUs (AMD EPYC).", "Together these used 24 vCPU-minutes."]}}